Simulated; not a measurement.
{"formula": "Ti4CN", "space_group": "P2_1/c", "property": "electric field gradients and quadrupole couplings", "method": {"name": "r²SCAN", "program": "dft", "known_error": "In our tests on 74 crystals, 83 quadrupole couplings of various elements lay typically 10% from the measured ones, and within 25% four times in five, though small ones can be far off."}, "notes": ["The gradients are for atoms at rest. Vzz is the tensor's principal value of largest size. A coupling is the size of eQVzz/h, for the isotope's tabulated quadrupole moment Q (Stone, IAEA, INDC(NDS)-0833, 2021). A site's number counts its element's sites in the structure's order."], "caution": "Some of these results are doubtful; see the notes after them.", "values": {"sites": {"Ti1": {"Vzz_1e21_V_per_m2": 7.14, "asymmetry": 0.91, "isotope": "49Ti", "quadrupole_coupling_size_MHz": 42.7, "highest_NQR_line_MHz": 8.33}, "Ti2": {"Vzz_1e21_V_per_m2": 5.63, "asymmetry": 0.71, "isotope": "49Ti", "quadrupole_coupling_size_MHz": 33.6, "highest_NQR_line_MHz": 6.82}, "C": {"Vzz_1e21_V_per_m2": 0.67, "asymmetry": 0.18}, "N": {"Vzz_1e21_V_per_m2": -0.49, "asymmetry": 0.24, "Vzz_axis": "at 35° to its shortest bond (to Ti)", "isotope": "14N", "quadrupole_coupling_size_MHz": 0.243, "highest_NQR_line_MHz": 0.196}}}, "structure": {"cell": {"a": 5.85, "b": 4.971, "c": 5.851, "beta": 116.53}, "sites": [["Ti", "4e", 0.1537, 0.2013, 0.3551], ["Ti", "4e", 0.3562, 0.7019, 0.6529], ["C", "2a", 0, 0, 0], ["N", "2d", 0.5, 0, 0.5]], "relaxed_in": "r²SCAN", "starting_structure": "a calculated one from the Alexandria database"}, "ground_state": {"method": "r²SCAN", "program": "dft", "energy_above_hull_meV_per_atom": 0, "magnetic_order": "none"}, "notes_on_the_results": {"notes": ["By Löwdin's projections, N's p orbital along the axis of Vzz holds 1.43 electrons, and the two across it 1.42 each on average. These counts move charge from anions to cations, so they compare only between sites with like neighbours, and to about 0.03 electron. In our tests an imbalance of under 0.2 electron followed the gradient poorly.", "At Ti1, Ti2 and C, a coarser mesh of k-points may change the gradient by up to a quarter, or by 0.04 × 10²¹ V/m² where it is small.", "Where the asymmetry is near 1, Vzz's sign and axis say little."]}, "run_times": {"this_property": ["r²SCAN single point with electric field gradients, 2 runs (12 atoms): 9 s (576 k-points) and 15 s (1,280 k-points) on 16 vCPUs (AMD EPYC).", "r²SCAN single point (12 atoms, 576 k-points): 12 s on 16 vCPUs (AMD EPYC).", "Together these used 9.6 vCPU-minutes."]}}